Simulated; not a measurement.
{"material": "AlN with B on 16.7% of the cation sites, as a (0001) film at -1% biaxial strain", "series": ["AlN with 8 X on cation sites, in a cell of 48 formula units, as a film at -1% strain: the element X changes", "AlN with n B on cation sites, in a cell of 48 formula units, as a film at -1% strain: the number n changes", "AlN with 8 B on cation sites, in a cell of 48 formula units, as a film: the strain changes", "Wurtzites with 8 B on cation sites, in a cell of 48 formula units, as a film at -1% strain: the host changes"], "method": "Plane-wave PAW DFT in our DFT code, with static nuclei, in a neutral periodic cell of 48 formula units, Al40B8N48. Structures were searched with the learned potential PET-MAD, which also proposed the steps, and relaxed on r²SCAN+rVV10's forces at the k-point (¼, ¼, ¼). Values in r²SCAN, PBEsol and LDA are each relaxed again in that functional, on its own lattice, and HSE06's are single points on the r²SCAN+rVV10 structures. Energies, gaps and charges are taken on four k-points that include Γ, after a search for lower electronic states, which also tries spin in the main method, and in the others if the gap is narrow. A gap is between the last filled and the first empty level there, a defect's included. The smooth cutoff is centred at 570 eV, or 510 eV in HSE06. The film is a bulk cell with no surfaces, whose plane is held at this strain from the same composition's stress-free wurtzite phase (positive is tensile). Its height is free. The cations are in one fixed quasi-random arrangement. Coordinations are Hoppe's effective ones, with their weighted bond lengths. The dopants' and vacancies' sites aren't searched again in the reversed state, so it can differ in energy. Uniform reversal is a climbing elastic band on which the columns of atoms along c are held in step. The atoms are otherwise free. A barrier is its top over the starting state. That top wasn't tested for a second unstable direction, so a lower way may lie beside it. The polarisation is half the charge that a reversal moves along c, by Berry phases. Those phases, and the images' and the reversed state's energies, are at (¼, ¼, ¼). The steepest slope is the field along c at which the band's own path would run downhill throughout. Nothing is relaxed in a field, so it only estimates the intrinsic coercive field. Real films switch by nuclei and moving walls, at lower fields. The free path holds no atoms, and its barrier depends on the cell's size. It was searched with PET-MAD, on which its way between the saddles rests. The other methods have only the saddle that is highest in the main one.", "known_errors": ["The checks against measurements give mean differences, for r²SCAN+rVV10 unless another method is named. Our marks were set beforehand. A value's is in brackets, and changes between compositions or stresses have to be within 50% of their size, with 80% going the right way.", "The polarisation, against the remanent one of AlScN, AlBN, AlYN, AlGdN, GaScN and ZnMgO films: 7% off on 15 values (mark 10%); the changes are 37% off; 6 of 6 go the right way. This met our marks.", "The steepest slope of a uniform reversal's energy against its polarisation, in stress-free cells, against alloy films' coercive fields: 4.0 times as large on 9 values (mark 50%). This missed our marks. In clamped AlScN it's 6 times. Films switch by nuclei and moving walls.", "That slope's relative changes, against those of coercive fields: the changes are 39% off; 12 of 14 go the right way. This met our marks.", "Barriers have no measured values. Other dopants weren't checked, nor the effects of vacancies.", "VASP's r²SCAN+rVV10 differs by 1% on 6 barriers (of 228 meV per formula unit on average).", "In undoped crystals, on 24 barriers (of 409 meV per formula unit on average), the differences from the RPA are 3% for r²SCAN+rVV10, 4% for r²SCAN, 8% for PBEsol, 4% for LDA and 2% for HSE06.", "The free path is searched twice, the second time harder, and the lower sound one is kept. ", "Our DFT code warns that the Berry phases' mesh is coarse, but 2×2×4 k-points changed 7 polarisations by 0.2% at most.", "Another quasi-random arrangement of the dopants changed 12 uniform barriers by 4% on average, and 19 meV per formula unit at most."], "starting_state": {"r²SCAN+rVV10": {"a_A": 2.988, "c_A": 4.871, "c_over_a": 1.63, "mean_u": 0.3791, "least_and_most_buckling_of_a_column_A": [0.51, 0.78], "volume_per_cation_site_A3": 18.83, "by_element": {"Al": {"coordination": 4.0, "bond_A": 1.867, "bader_charge_e": 2.5}, "B": {"coordination": 3.9, "bond_A": 1.639, "bader_charge_e": 2.2}, "N": {"coordination": 3.7, "bond_A": 1.804, "bader_charge_e": -2.45}}, "mean_stress_in_the_plane_GPa": -5.4}, "gap_eV": {"r²SCAN+rVV10": 5.15, "HSE06": 5.91}}, "uniform_reversal": {"by the layered hexagonal structure": {"motion": "Each buckled layer flattens, and buckles the other way.", "barrier_meV_per_formula_unit": {"r²SCAN+rVV10": 402.9, "r²SCAN": 394.5, "PBEsol": 392.5, "LDA": 410.3, "HSE06": 398.2}, "polarisation_uC_per_cm2": {"r²SCAN+rVV10": 147.8, "r²SCAN": 147.4, "PBEsol": 147.1, "LDA": 149.5}, "steepest_slope_as_a_field_there_and_back_MV_per_cm": {"r²SCAN+rVV10": [40.8, 40.2], "r²SCAN": [40.3, 39.7], "PBEsol": [40.0, 39.5], "LDA": [42.1, 41.6]}, "reversed_state's_energy_meV_per_formula_unit": {"r²SCAN+rVV10": 1.3, "r²SCAN": 1.4, "PBEsol": 1.1, "LDA": 1.1}, "r²SCAN+rVV10": {"anions'_mean_travel_against_the_cations_A": 1.178, "effective_charge_of_an_anion_over_that_travel_e": -2.95, "images": {"charge_switched_uC_per_cm2": [0.0, 4.6, 17.6, 39.7, 70.7, 108.3, 151.4, 193.1, 228.9, 259.6, 280.2, 292.0, 295.6], "energy_meV_per_formula_unit": [0.0, 11.3, 65.1, 170.4, 295.1, 380.9, 403.5, 373.6, 280.7, 153.8, 56.1, 9.5, 1.3], "largest_force_left_eV_per_A": 0.07}}, "top": {"r²SCAN+rVV10": {"a_A": 2.988, "c_A": 4.904, "c_over_a": 1.641, "mean_u": 0.5032, "least_and_most_buckling_of_a_column_A": [-0.03, -0.01], "volume_per_cation_site_A3": 18.96, "by_element": {"Al": {"coordination": 3.5, "bond_A": 1.814, "bader_charge_e": 2.51}, "B": {"coordination": 2.9, "bond_A": 1.48, "bader_charge_e": 2.29}, "N": {"coordination": 2.8, "bond_A": 1.699, "bader_charge_e": -2.48}}, "mean_stress_in_the_plane_GPa": -21.6}, "gap_eV": {"r²SCAN+rVV10": 3.77, "HSE06": 4.48}}}}, "lowest_free_path_found": {"search": "PET-MAD relaxed 10 paths, towards 1 reversed state. The one that was kept, by its r²SCAN+rVV10 top, began as the route by the layered hexagonal structure, taken by single columns. It has 24 high summits in PET-MAD, of which r²SCAN+rVV10 refined 1.", "barrier_meV_per_formula_unit": {"r²SCAN+rVV10": 84.2, "r²SCAN": 80.2, "PBEsol": 82.2, "LDA": 86.1, "HSE06": 80.3}, "r²SCAN+rVV10": {"barrier_eV_per_cell": 4.04, "barrier_over_the_lowest_uniform_one": 0.21, "columns_at_the_top": {"under a fifth of the way": 10, "on their way": 1, "over four fifths of the way": 13}}, "top": {"r²SCAN+rVV10": {"a_A": 2.988, "c_A": 4.96, "c_over_a": 1.66, "mean_u": 0.5182, "least_and_most_buckling_of_a_column_A": [-0.87, 0.74], "volume_per_cation_site_A3": 19.18, "by_element": {"Al": {"coordination": 3.9, "bond_A": 1.861, "bader_charge_e": 2.5}, "B": {"coordination": 3.9, "bond_A": 1.633, "bader_charge_e": 2.22}, "N": {"coordination": 3.6, "bond_A": 1.797, "bader_charge_e": -2.45}}, "mean_stress_in_the_plane_GPa": -6.4}, "gap_eV": {"r²SCAN+rVV10": 4.77, "HSE06": 5.52}}}, "changes": {"from": "AlN with B on 16.7% of the cation sites, as a (0001) film at 0% biaxial strain", "the barrier to uniform reversal by the layered hexagonal structure, in meV per formula unit": {"r²SCAN+rVV10": 38.5, "r²SCAN": 35.5, "PBEsol": 40.8, "LDA": 43.7, "HSE06": 37.3, "methods_agree_on_the_sign": "yes"}, "the barrier on the lowest free path found, in meV per formula unit": {"r²SCAN+rVV10": 2.6, "r²SCAN": 2.3, "PBEsol": 2.7, "LDA": 2.8, "HSE06": 2.4, "methods_agree_on_the_sign": "yes"}, "the polarisation that reverses by the layered hexagonal structure, in μC/cm²": {"r²SCAN+rVV10": 4.5, "r²SCAN": 4.4, "PBEsol": 4.9, "LDA": 5.0, "methods_agree_on_the_sign": "yes"}}, "r²SCAN+rVV10_structure_at_the_top_by_the_layered_hexagonal_structure": {"cell_A": [[8.964, 0.0, 0.0], [0.0, 10.351, 0.0], [0.0, 0.0, 9.808]], "fractional_positions": {"Al": "0.9861 0.9991 0.9923; 0.1607 0.2556 0.9875; 0.9852 0.1809 0.2197; 0.1615 0.4276 0.2005; 0.0152 0.9990 0.4450; 0.1773 0.2466 0.4523; 0.0097 0.1600 0.7151; 0.1854 0.4266 0.7376; 0.9904 0.5033 0.9539; 0.1700 0.7417 0.0102; 0.9830 0.6604 0.2250; 0.1724 0.9150 0.1951; 0.0124 0.4994 0.4825; 0.1851 0.7436 0.4271; 0.0201 0.6741 0.7107; 0.1770 0.9066 0.7460; 0.3454 0.9954 0.9737; 0.5149 0.2462 0.0104; 0.3318 0.1589 0.1884; 0.5062 0.4328 0.2176; 0.4774 0.2522 0.4347; 0.3367 0.1789 0.7607; 0.3451 0.5072 0.9834; 0.5094 0.7553 0.9370; 0.5055 0.8970 0.2270; 0.4803 0.7394 0.5025; 0.4906 0.9202 0.7089; 0.8233 0.2374 0.9325; 0.6711 0.1752 0.2550; 0.6503 0.0008 0.4686; 0.8361 0.2572 0.4961; 0.6443 0.1773 0.6814; 0.8325 0.4160 0.7142; 0.6635 0.4944 0.9383; 0.8288 0.7591 0.9494; 0.8212 0.9094 0.2538; 0.6492 0.4966 0.4981; 0.8313 0.7427 0.4846; 0.6641 0.6642 0.7147; 0.8341 0.9246 0.6809", "B": "0.3287 0.9930 0.4678; 0.4926 0.4267 0.7270; 0.3532 0.6587 0.2008; 0.3327 0.4980 0.4570; 0.3425 0.6623 0.7393; 0.6678 0.9985 0.9678; 0.8268 0.4286 0.2193; 0.6659 0.6548 0.2200", "N": "0.9949 0.9973 0.2256; 0.1684 0.2536 0.2152; 0.9990 0.1715 0.4498; 0.1939 0.4208 0.4663; 0.0102 0.9917 0.7145; 0.1667 0.2575 0.7274; 0.9931 0.1684 0.9881; 0.1664 0.4263 0.9753; 0.9744 0.4870 0.2201; 0.1923 0.7367 0.2168; 0.0047 0.6693 0.4426; 0.1918 0.9181 0.4590; 0.0095 0.5056 0.7192; 0.2023 0.7346 0.7231; 0.9910 0.6708 0.9963; 0.1592 0.9133 0.9849; 0.3470 0.9895 0.1802; 0.4951 0.2523 0.2258; 0.3319 0.1351 0.4702; 0.4745 0.4273 0.4359; 0.3348 0.0073 0.7651; 0.4894 0.2851 0.7216; 0.3355 0.1733 0.9820; 0.5112 0.4156 0.0109; 0.3303 0.5217 0.1952; 0.5089 0.7176 0.2209; 0.3299 0.6346 0.4697; 0.4671 0.9146 0.4736; 0.3605 0.5141 0.7517; 0.4785 0.7444 0.7213; 0.3437 0.6775 0.9751; 0.5317 0.9237 0.9648; 0.6579 0.0033 0.2652; 0.8201 0.2859 0.2214; 0.6576 0.1817 0.4704; 0.8336 0.4269 0.5130; 0.6574 0.0038 0.6745; 0.8315 0.2375 0.7101; 0.6638 0.1396 0.9690; 0.8309 0.4083 0.9239; 0.6899 0.5130 0.2245; 0.7973 0.7394 0.2262; 0.6588 0.6683 0.5151; 0.8373 0.9163 0.4679; 0.6392 0.4862 0.7139; 0.8443 0.7529 0.7107; 0.6718 0.6623 0.9235; 0.8083 0.9290 0.9698"}}, "run_times": ["one route's r²SCAN+rVV10 relaxations and elastic bands in our DFT code, with starts and steps from PET-MAD (96 atoms): 731 s on 8 vCPUs (AMD EPYC).", "a search for paths with PET-MAD, and its r²SCAN+rVV10 saddles in our DFT code, 2 runs (96 atoms): 2,652 to 5,610 s each on 16 vCPUs (AMD EPYC).", "r²SCAN+rVV10 single points in our DFT code, with a search for lower electronic states and Bader charges (96 atoms): 141 s on 16 vCPUs (AMD EPYC).", "the phases, bands and saddle relaxed again in r²SCAN, in our DFT code, with steps from PET-MAD (96 atoms): 513 s on 8 vCPUs (AMD EPYC).", "r²SCAN single points in our DFT code, with a search for lower electronic states (96 atoms): 33 s on 16 vCPUs (AMD EPYC).", "the phases, bands and saddle relaxed again in PBEsol, in our DFT code, with steps from PET-MAD (96 atoms): 404 s on 8 vCPUs (AMD EPYC).", "PBEsol single points in our DFT code, with a search for lower electronic states (96 atoms): 30 s on 16 vCPUs (AMD EPYC).", "the phases, bands and saddle relaxed again in LDA, in our DFT code, with steps from PET-MAD (96 atoms): 370 s on 8 vCPUs (AMD EPYC).", "LDA single points in our DFT code, with a search for lower electronic states (96 atoms): 21 s on 16 vCPUs (AMD EPYC).", "HSE06 single points in our DFT code, with a search for lower electronic states (96 atoms): 20 s on one H200.", "r²SCAN+rVV10 single points in our DFT code, with a search for lower electronic states and Berry phases (96 atoms): 68 s on 16 vCPUs (AMD EPYC).", "r²SCAN single points in our DFT code, with a search for lower electronic states and Berry phases (96 atoms): 72 s on 16 vCPUs (AMD EPYC).", "PBEsol single points in our DFT code, with a search for lower electronic states and Berry phases (96 atoms): 54 s on 16 vCPUs (AMD EPYC).", "LDA single points in our DFT code, with a search for lower electronic states and Berry phases (96 atoms): 46 s on 16 vCPUs (AMD EPYC)."]}